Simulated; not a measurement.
{"formula": "C16H22Ce2O14P4", "space_group": "P-1", "property": "Bader charges", "method": {"name": "r²SCAN+rVV10, with Bader's analysis of the density", "program": "our DFT code", "known_error": "In our tests on over 100 crystals, our DFT code's and VASP's mean charges of an element differed by 0.01 e in the median, and by about 0.3 e at most, in perchlorates, where our DFT code's match a calculation with all the electrons."}, "notes": ["Sites are numbered by element in the order of the structure's list, and are given only where an element's atoms differ by 0.05 e or more.", "A Bader charge is not an oxidation state: in a salt it's usually smaller, and in an alloy it also counts how the atoms share the space.", "Our own script averages the atoms' charges, and gives any maximum of the density on a bond between two like atoms of a non-metal or metalloid to those atoms.", "The remaining notes are on the crystal's structure and ground state.", "r²SCAN leaves the 4f electron of trivalent Ce at the Fermi level, which can make an insulator a metal. A partly filled 4f shell has several states in r²SCAN, and a calculation can end in one that is up to 0.1 eV per atom above the lowest.", "r²SCAN+rVV10 can choose the wrong magnetic order, or give one to a crystal that really has none."], "caution": "The crystal's structure or ground state is in some doubt; see the notes after the results.", "structure": {"cell": {"a": 5.622, "b": 9.495, "c": 11.543, "alpha": 73.69, "beta": 80.5, "gamma": 78.71}, "sites": [["Ce", "2i", 0.1463, 0.1854, 0.4884], ["H", "2i", 0.0976, 0.6865, 0.2016], ["H", "2i", 0.1571, 0.721, 0.8522], ["H", "2i", 0.1989, 0.2351, 0.8366], ["H", "2i", 0.2158, 0.0357, 0.1577], ["H", "2i", 0.33, 0.4748, 0.1256], ["H", "2i", 0.3342, 0.6905, 0.3662], ["H", "2i", 0.3566, 0.8545, 0.3604], ["H", "2i", 0.3919, 0.3394, 0.9651], ["H", "2i", 0.4282, 0.8857, 0.0185], ["H", "2i", 0.4352, 0.7631, 0.8719], ["H", "2i", 0.4778, 0.5754, 0.6706], ["C", "2i", 0.0341, 0.4209, 0.9107], ["C", "2i", 0.0735, 0.34, 0.8136], ["C", "2i", 0.1196, 0.021, 0.0887], ["C", "2i", 0.1238, 0.9137, 0.9195], ["C", "2i", 0.1855, 0.486, 0.0703], ["C", "2i", 0.2189, 0.409, 0.9815], ["C", "2i", 0.2396, 0.9363, 0.0096], ["C", "2i", 0.2566, 0.8134, 0.8416], ["P", "2i", 0.1949, 0.4491, 0.6699], ["P", "2i", 0.322, 0.8795, 0.6786], ["O", "2i", 0.0398, 0.6003, 0.6407], ["O", "2i", 0.0829, 0.9245, 0.6186], ["O", "2i", 0.2253, 0.3582, 0.5788], ["O", "2i", 0.2394, 0.7866, 0.3713], ["O", "2i", 0.4548, 0.0152, 0.6361], ["O", "2i", 0.4606, 0.4676, 0.6882], ["O", "2i", 0.49, 0.7474, 0.6415]], "relaxed_in": "r²SCAN+rVV10", "starting_structure": "a measured one from the Crystallography Open Database"}, "values": {"mean_charges_e": {"Ce": 2.29, "H": 0.22, "C": -0.19, "P": 3.65, "O": -1.49}, "charges_of_unlike_sites_e": {"H1": 0.07, "H2": 0.08, "H3": 0.05, "H4": 0.06, "H5": 0.06, "H6": 0.64, "H7": 0.65, "H8": 0.03, "H9": 0.04, "H10": 0.04, "H11": 0.67, "C1": -0.01, "C2": -0.67, "C3": -0.04, "C4": -0.01, "C5": -0.05, "C6": -0.05, "C7": -0.05, "C8": -0.67, "O1": -1.54, "O2": -1.54, "O3": -1.53, "O4": -1.27, "O5": -1.56, "O6": -1.47, "O7": -1.53}, "mean_basin_volumes_Å3": {"Ce": 17.8, "H": 5.1, "C": 10.5, "P": 3.5, "O": 17.3}}, "ground_state": {"method": "r²SCAN+rVV10", "program": "our DFT code", "energy_above_hull_meV_per_atom": 93, "magnetic_order": "ferromagnetic", "kind_of_order_is_decided_in_this_method": false}, "notes_on_the_results": {"notes": ["The remaining notes are on the crystal's structure and ground state.", "The magnetic order is undecided, since the lowest states are too close to rank with confidence.", "Beside the open 4f shell of trivalent Ce, the gap in r²SCAN+rVV10 usually opens at the 4f levels, and one of this size was typically a third of HSE06's in our tests."]}, "run_times": {"this_property": ["Our DFT code, r²SCAN+rVV10 single point with Bader charges (58 atoms, 80 k-points, spin-polarised): 5.7 min on 16 vCPUs (AMD EPYC)."]}}